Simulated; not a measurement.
{"formula": "AgGaSnSe4", "space_group": "I-4", "property": "piezoelectric response", "method": {"name": "r²SCAN+rVV10, from the Berry phases and stresses of strained cells, the Born charges and the vibrations at Γ, at 0 K, with the response to a field in r²SCAN", "program": "dft", "known_error": "In our tests of r²SCAN on three crystals like wurtzite, d₃₃ was 2 to 20% from the measured one, and a soft crystal's coefficients, or those whose electrons' and atoms' parts largely cancel, can be much further off."}, "notes": ["The coefficients are the independent ones of one domain, in Voigt's notation, with x along a and y in the plane of a and b. e is for a held strain, and d for a free crystal. Both change sign in the inverted crystal.", "The values leave out spin–orbit coupling.", "The remaining notes are on the crystal's structure and ground state.", "r²SCAN+rVV10 puts Cu's and Ag's filled d levels too high, so such a compound's gap is typically 0.6 to 1.1 eV too narrow, and can close."], "values": {"largest_longitudinal_e_C_per_m2": 0.22, "largest_longitudinal_d_pC_per_N": 5.1, "largest_shear_d_pC_per_N": 13.1, "size_of_hydrostatic_d_pC_per_N": 0.0, "largest_longitudinal_g_mV_m_per_N": 53.5, "largest_thickness_coupling_k2_percent": 0.8, "largest_shear_thickness_coupling_k2_percent": 1.8, "largest_clamped_film_e31f_C_per_m2": 0.22, "largest_harvesting_figure_GPa": 0.5, "e_C_per_m2": {"e14": 0.17, "e15": 0.01, "e31": 0.09, "e36": 0.2}, "d_pC_per_N": {"d14": 7.1, "d15": 0.6, "d31": 3.7, "d36": 10.8}, "elastic_constants_GPa": {"C11": 47.5, "C12": 21.2, "C13": 32.4, "C33": 51.5, "C44": 24.4, "C66": 19.0, "C16": -0.4}}, "structure": {"cell": {"a": 5.878, "c": 10.817}, "sites": [["Ag", "2a", 0, 0, 0], ["Ga", "2c", 0, 0.5, 0.25], ["Sn", "2b", 0, 0, 0.5], ["Se", "8g", 0.2379, 0.2498, 0.6432]], "relaxed_in": "r²SCAN+rVV10", "starting_structure": "a calculated one from the Materials Project"}, "ground_state": {"method": "r²SCAN+rVV10", "program": "dft", "energy_above_hull_meV_per_atom": 11, "magnetic_order": "none"}, "notes_on_the_results": {"notes": ["The longitudinal e is largest in size along (x, y, z) = (0.64, 0.51, 0.58), at +0.22 C/m². Of that, −0.52 comes from the electrons with the atoms held, and +0.74 from the atoms' shifts.", "A plate's most nearly longitudinal thickness vibration has a coupling k² of up to 0.8%, with the plate's normal along (x, y, z) = (0.67, 0.53, 0.53). Along it, the static permittivity with the cell held is 10.5, and the stiffness against stretching is 64 GPa. A shear thickness vibration's k² is up to 1.8%, with the normal along (x, y, z) = (0.11, 0.73, 0.68). Its motion is along (x, y, z) = (0.99, −0.12, −0.05), with an e of 0.19 C/m² in size and a stiffness at zero field of 21.1 GPa. The static permittivity along that normal is 10.7.", "In a film that its substrate holds in the plane, the transverse coefficient e₃₁,f, which is the charge on its faces for a stretch in the plane, is up to 0.22 C/m² in size, with the film's normal along c. With that normal, e₃₁,f is −0.22 C/m² for a stretch along (x, y, z) = (−0.54, 0.84, 0.00), against +0.22 for one across that. Of the −0.22, +0.44 comes from the electrons with the atoms held, and −0.66 from the atoms' shifts, to which the vibration at 207 cm⁻¹ (54% Se and 46% Ga, by kinetic energy) gives −0.43. The harvesting figure e₃₁,f²/ε is up to 0.50 GPa, with the normal along (x, y, z) = (0.66, 0.50, 0.55), where the film's relative permittivity is 10.6.", "In size, the largest longitudinal d is 5.1 pC/N, along (x, y, z) = (0.66, 0.48, 0.58). The largest voltage coefficient g of a plate with electrodes on its faces, which is d over the free crystal's permittivity, both along its normal, is 53.5 mV m/N, along (x, y, z) = (0.67, 0.48, 0.56). The largest shear coefficient of any cut is 13.1 pC/N in size, with the field along c, and the shear in the plane normal to the field. The crystal isn't polar, so an equal pressure on all sides gives no polarisation."]}, "run_times": {"this_property": ["r²SCAN+rVV10 finite-difference Γ-point phonons with their ground state (7 atoms, 128 k-points): 51 s on 16 vCPUs (AMD EPYC).", "r²SCAN DFPT permittivity and Born charges with their ground state (7 atoms, 128 k-points, 432-point k-mesh for the density and further k-points of its own for the field's response): 45 s on 16 vCPUs (AMD EPYC).", "r²SCAN+rVV10 single point with Berry-phase polarisation, 3 runs (7 atoms, 6×6×6 k-mesh): 19 to 30 s each on 4 vCPUs (AMD EPYC), summing to 78 s.", "r²SCAN+rVV10 single point with Berry-phase polarisation, 2 runs (7 atoms, 6×6×6 k-mesh): 14 to 16 s each on 16 vCPUs (AMD EPYC).", "Together these used 39 vCPU-minutes."]}}